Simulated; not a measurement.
{"formula": "CsYSe4", "space_group": "P4/nbm", "property": "lattice thermal conductivity", "of": {"temperature_K": 300}, "method": {"name": "the phonons' Boltzmann equation with three-phonon, four-phonon and isotope scattering, and wave-like tunnelling between branches, on forces from r²SCAN+rVV10", "program": "The DFT code, phono3py 4.13 and FourPhonon 1.3, with our own scripts for the force constants", "known_error": "In our test of r²SCAN near 300 K on 44 crystals that are bonded in three dimensions, it lay typically 13% above single crystals' measured values and 50% above polycrystals', and one in ten was off by a factor of 2."}, "notes": ["The crystal is taken as perfectly ordered, and any mixing of its elements on one kind of site, as in a solid solution, would usually lower the conductivity, and greatly if their masses differ widely.", "The conductivity is a mean over directions, for the perfect lattice as it is at 0 K, whether or not that survives to this temperature.", "The force constants were fitted to the forces in 76 randomly displaced supercells, with Born charges found by perturbation theory with r²SCAN.", "The strongest bonds set the cubic forces' share, which says little of a loosely held atom.", "The carriers' medians are weighted by the heat that each mode carries, and that of the free path needn't be the product of the other two. These medians follow whichever modes still carry the heat, so more scattering can raise them.", "The carriers' speed along a direction is only its part that way, and the figures that name no direction are of the mean.", "Branches are counted from the lowest at each wavevector.", "The phonons' mesh has 847 wavevectors, and a listed mode's share of the heat is that of all its equivalent wavevectors together. The modes nearest Γ also stand for the longer waves that the mesh misses, so their shares, and those of the lowest frequencies, depend on the mesh.", "Tunnelling between branches is in the conductivity, and is left out of the shares of the heat and of the medians.", "Wavevectors q are in the reciprocal axes of the conventional cell."], "caution": "The crystal's structure or ground state is in some doubt; see the notes after the results.", "values": {"conductivity_W_per_m_K": 1.7, "conductivity_by_axis_W_per_m_K": {"a": 2.0, "b": 2.0, "c": 0.97}, "isotopically_pure_conductivity_W_per_m_K": 1.7, "conductivity_in_100_nm_grains_W_per_m_K": 1.2, "conductivity_by_axis_within_one_100_nm_grain_W_per_m_K": {"a": 1.5, "b": 1.5, "c": 0.65}, "frequency_below_which_heat_is_carried_in_100_nm_grains_cm-1": {"50%": 45, "90%": 105}, "percent_of_heat_by_the_lowest_three_branches_in_100_nm_grains": 52, "lattice_thermal_diffusivity_mm2_per_s": 1.2, "isochoric_heat_capacity_MJ_per_m3_K": 1.37, "heat_carriers": {"median_free_path_nm": 23, "median_speed_km_per_s": 2.0, "median_lifetime_ps": 11, "percent_of_heat_capacity_that_carries_half_the_heat": 0.9}, "heat_carriers_along_the_best_direction": {"median_speed_km_per_s": 1.6, "median_lifetime_ps": 8.6, "percent_of_heat_capacity_that_carries_half_the_heat": 0.72}, "heat_carriers_along_the_worst_direction": {"median_speed_km_per_s": 1.5, "median_lifetime_ps": 18, "percent_of_heat_capacity_that_carries_half_the_heat": 0.19}, "frequency_below_which_heat_is_carried_cm-1": {"50%": 34, "90%": 94}, "percent_of_heat_by_frequency_cm-1": {"0 to 20": 26, "20 to 40": 33, "40 to 60": 16, "60 to 80": 12, "80 to 100": 6, "100 to 120": 3, "120 to 140": 2, "over 140": 4}, "percent_of_heat_by_branch": {"1": 20, "2": 23, "3": 22, "4": 2, "5": 3, "6": 4, "7 to 36": 27}, "modes_that_carry_the_most_heat": [{"branch": 3, "at": "q = (1/11, 0, 0)", "equivalent_wavevectors": 4, "frequency_cm-1": 19, "speed_km_per_s": 3.7, "lifetime_ps": 67, "percent_of_heat": 6.0}, {"branch": 2, "at": "q = (1/11, 0, 0)", "equivalent_wavevectors": 4, "frequency_cm-1": 15, "speed_km_per_s": 3.0, "lifetime_ps": 68, "percent_of_heat": 3.9}, {"branch": 1, "at": "q = (1/11, 0, 1/7)", "equivalent_wavevectors": 8, "frequency_cm-1": 16, "speed_km_per_s": 2.2, "lifetime_ps": 71, "percent_of_heat": 3.9}, {"branch": 2, "at": "q = (1/11, 0, 1/7)", "equivalent_wavevectors": 8, "frequency_cm-1": 18, "speed_km_per_s": 2.7, "lifetime_ps": 34, "percent_of_heat": 2.9}, {"branch": 3, "at": "q = (1/11, 1/11, 0)", "equivalent_wavevectors": 4, "frequency_cm-1": 31, "speed_km_per_s": 4.0, "lifetime_ps": 30, "percent_of_heat": 2.7}, {"branch": 3, "at": "q = (1/11, 0, 1/7)", "equivalent_wavevectors": 8, "frequency_cm-1": 24, "speed_km_per_s": 3.2, "lifetime_ps": 18, "percent_of_heat": 2.2}, {"branch": 3, "at": "q = (1/11, 1/11, 1/7)", "equivalent_wavevectors": 8, "frequency_cm-1": 33, "speed_km_per_s": 3.7, "lifetime_ps": 16, "percent_of_heat": 2.2}, {"branch": 3, "at": "q = (0, 0, 1/7)", "equivalent_wavevectors": 2, "frequency_cm-1": 19, "speed_km_per_s": 3.5, "lifetime_ps": 43, "percent_of_heat": 2.0}], "heat_capacity_weighted_anharmonic_linewidth_percent_of_frequency": 2.6, "cubic_forces_at_classical_thermal_displacements_percent_of_harmonic": 20, "four_phonon_percent_of_heat_carrying_phonons_scattering": 6, "tunnelling_percent_of_conductivity": 7}, "structure": {"origin_choice": 2, "cell": {"a": 6.27, "c": 8.908}, "sites": [["Cs", "2a", 0.25, 0.25, 0], ["Y", "2b", 0.25, 0.25, 0.5], ["Se", "8m", 0.1146, 0.8854, 0.309]], "relaxed_in": "r²SCAN+rVV10", "starting_structure": "a calculated one, made by putting other elements into a structure from the Materials Project or the Crystallography Open Database and relaxing it with the learned potential PET-OMat"}, "ground_state": {"method": "r²SCAN+rVV10", "program": "dft", "energy_above_hull_meV_per_atom": 0, "magnetic_order": "none"}, "notes_on_the_results": {"notes": ["The conductivity would be 6% higher without four-phonon scattering, and unchanged in the relaxation-time approximation.", "Our own correction for the longest sound waves, which phono3py's mesh samples poorly, gives 12% of the conductivity.", "The grains' walls are taken to scatter every phonon. The conductivity in grains includes 0.12 W/(m K) of tunnelling, which was calculated again with the walls' scattering added to the modes' widths. The values by axis within one grain include tunnelling.", "Tunnelling isn't calculated again for the mean values without four-phonon scattering and with one isotope of each element, but is held at 0.12 W/(m K).", "By the fitted force constants, the lowest optical mode at Γ is 41 cm⁻¹, with 66% of its kinetic energy on Se, 20% on Y and 14% on Cs; and the lowest mode of the waves that double the cell, at Z, is 26 cm⁻¹, moving the atoms mostly perpendicular to c, with 77% of its kinetic energy on Se and 23% on Y. Under 40 cm⁻¹ the fit can be off by tens of cm⁻¹, and can hide a weak instability. A mode can be low because its atoms are heavy, so these shares needn't show which atom is held most loosely.", "A separate calculation of its harmonic spectrum, by frozen waves, found no imaginary mode at its own wavevectors.", "The remaining notes are on the crystal's structure and ground state.", "At its size, the gap in r²SCAN+rVV10 is typically 20 to 40% too narrow, by our tests, and can be under half the real one."]}, "run_times": {"this_property": ["Drawing of randomly displaced supercells: 1 s on 4 vCPUs (AMD EPYC).", "r²SCAN+rVV10 single point, 80 runs: from 6 s (36 atoms, 2×2×2 k-mesh) to 81 s (60 atoms, 6 k-points) on 16 vCPUs, summing to 28 min.", "r²SCAN DFPT permittivity and Born charges with their ground state (12 atoms, 64 k-points, further k-points of its own for the field's response): 31 s on 16 vCPUs (Intel Xeon).", "phono3py and FourPhonon, phonon Boltzmann transport with three-phonon scattering and randomly sampled four-phonon processes, after a fit of force constants to given forces (12 atoms, 847 three-phonon q-points): 3.2 min on 16 vCPUs (AMD EPYC).", "Together these used 8.5 vCPU-hours."]}}